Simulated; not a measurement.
{"series": "Ions by the loss of L from Ru(CO)4L (L neutral), in the gas", "what_changes": "the ligand L", "about": "These values are gathered from the members' own records, and the series may have further members that aren't given here. A pair of members is compared in the methods that have both. The methods disagree on it if two put it in opposite orders, each by more than any stated margin, and it's otherwise too close to tell if one is within that margin. Signs are counted likewise. A percentage is null where the mean size is within the margin. Agreement between methods doesn't show that they're right.", "quantities": [{"quantity": "the threshold at 0 K of dissociative ionisation, in eV", "methods_and_checks": ["A threshold is the least energy that an electron has to bring for the parts at rest, with no barrier or resonance calculated, and a negative one means that the step gives out energy. Single points in PySCF, in a triple-zeta basis with diffuse functions (quadruple zeta for CCSD(T)), on ωB97X-D3(BJ) structures, with a shared spin–orbit shift and, unless the value is vertical, zero-point energy. A member may never have been made. Each ion has the lowest form that any start reached. Other isomers weren't searched for, and may lie lower. The check that follows covers only the members that are marked as within it. On 16 measured thresholds of dissociative ionisation (of halomethanes, three hydrides and three carbonyls), ωB97M-V is off by a mean of 0.25 eV (2.1%), which passes the limit of 3% that was set beforehand, as do its trends."], "members": [{"member": "e⁻ + Ru(C2H4)(CO)4 → Ru(CO)4⁺ + C2H4 + 2 e⁻ (L = C2H4, ethylene)", "note": "ωB97M-V lies 0.33 eV outside the other functionals' range for this value, so the main value is unsure. In smaller compounds of transition metals where it did so, CCSD(T) usually lay towards the others.", "ωB97M-V": 8.38, "PBE0-D3(BJ)": 8.71, "r²SCAN-D4": 8.97, "B2GP-PLYP-D3(BJ)": 9.04}, {"member": "e⁻ + Ru(vtms)(CO)4 → Ru(CO)4⁺ + SiMe3(vinyl) + 2 e⁻ (L = vtms, vinyltrimethylsilane)", "note": "ωB97M-V lies 0.31 eV outside the other functionals' range for this value, so the main value is unsure. In smaller compounds of transition metals where it did so, CCSD(T) usually lay towards the others.", "ωB97M-V": 8.45, "PBE0-D3(BJ)": 8.76, "r²SCAN-D4": 9.01, "B2GP-PLYP-D3(BJ)": 9.17}, {"member": "e⁻ + Ru(C2Me2)(CO)4 → Ru(CO)4⁺ + MeC≡CMe + 2 e⁻ (L = C2Me2, 2-butyne)", "note": "ωB97M-V lies 0.35 eV outside the other functionals' range for this value, so the main value is unsure. In smaller compounds of transition metals where it did so, CCSD(T) usually lay towards the others.", "ωB97M-V": 8.23, "PBE0-D3(BJ)": 8.58, "r²SCAN-D4": 8.84, "B2GP-PLYP-D3(BJ)": 8.91}, {"member": "e⁻ + Ru(CO)5 → Ru(CO)4⁺ + CO + 2 e⁻ (L = CO, carbonyl)", "note": "ωB97M-V lies 0.49 eV outside the other functionals' range for this value, so the main value is unsure. In smaller compounds of transition metals where it did so, CCSD(T) usually lay towards the others.", "ωB97M-V": 8.42, "PBE0-D3(BJ)": 8.92, "r²SCAN-D4": 9.21, "B2GP-PLYP-D3(BJ)": 9.21}, {"member": "e⁻ + Ru(CO)4(N2) → Ru(CO)4⁺ + N2 + 2 e⁻ (L = N2, dinitrogen)", "note": "ωB97M-V lies 0.40 eV outside the other functionals' range for this value, so the main value is unsure. In smaller compounds of transition metals where it did so, CCSD(T) usually lay towards the others.", "ωB97M-V": 7.44, "PBE0-D3(BJ)": 7.84, "r²SCAN-D4": 8.15, "B2GP-PLYP-D3(BJ)": 8.15}, {"member": "e⁻ + Ru(CO)4(CNMe) → Ru(CO)4⁺ + CNMe + 2 e⁻ (L = CNMe, methyl isocyanide)", "note": "ωB97M-V lies 0.49 eV outside the other functionals' range for this value, so the main value is unsure. In smaller compounds of transition metals where it did so, CCSD(T) usually lay towards the others.", "ωB97M-V": 8.7, "PBE0-D3(BJ)": 9.19, "r²SCAN-D4": 9.46, "B2GP-PLYP-D3(BJ)": 9.55}, {"member": "e⁻ + Ru(CO)4(PF3) → Ru(CO)4⁺ + PF3 + 2 e⁻ (L = PF3, trifluorophosphine)", "note": "ωB97M-V lies 0.37 eV outside the other functionals' range for this value, so the main value is unsure. In smaller compounds of transition metals where it did so, CCSD(T) usually lay towards the others.", "ωB97M-V": 8.61, "PBE0-D3(BJ)": 8.98, "r²SCAN-D4": 9.22, "B2GP-PLYP-D3(BJ)": 9.37}, {"member": "e⁻ + Ru(CO)4(PH3) → Ru(CO)4⁺ + PH3 + 2 e⁻ (L = PH3, phosphine)", "note": "ωB97M-V lies 0.43 eV outside the other functionals' range for this value, so the main value is unsure. In smaller compounds of transition metals where it did so, CCSD(T) usually lay towards the others.", "ωB97M-V": 8.34, "PBE0-D3(BJ)": 8.77, "r²SCAN-D4": 8.97, "B2GP-PLYP-D3(BJ)": 9.19}, {"member": "e⁻ + Ru(CO)4(PMe3) → Ru(CO)4⁺ + PMe3 + 2 e⁻ (L = PMe3, trimethylphosphine)", "note": "ωB97M-V lies 0.47 eV outside the other functionals' range for this value, so the main value is unsure. In smaller compounds of transition metals where it did so, CCSD(T) usually lay towards the others.", "ωB97M-V": 9.02, "PBE0-D3(BJ)": 9.5, "r²SCAN-D4": 9.73, "B2GP-PLYP-D3(BJ)": 9.99}, {"member": "e⁻ + Ru(CO)4(NH3) → Ru(CO)4⁺ + NH3 + 2 e⁻ (L = NH3, ammine)", "note": "ωB97M-V lies 0.36 eV outside the other functionals' range for this value, so the main value is unsure. In smaller compounds of transition metals where it did so, CCSD(T) usually lay towards the others.", "ωB97M-V": 8.03, "PBE0-D3(BJ)": 8.38, "r²SCAN-D4": 8.68, "B2GP-PLYP-D3(BJ)": 8.71}, {"member": "e⁻ + Ru(CO)4(NMe3) → Ru(CO)4⁺ + NMe3 + 2 e⁻ (L = NMe3, trimethylamine)", "note": "ωB97M-V lies 0.30 eV outside the other functionals' range for this value, so the main value is unsure. In smaller compounds of transition metals where it did so, CCSD(T) usually lay towards the others.", "ωB97M-V": 8.19, "PBE0-D3(BJ)": 8.49, "r²SCAN-D4": 8.82, "B2GP-PLYP-D3(BJ)": 8.97}, {"member": "e⁻ + Ru(CO)4(py) → Ru(CO)4⁺ + pyridine + 2 e⁻ (L = py, pyridine)", "note": "ωB97M-V lies 0.36 eV outside the other functionals' range for this value, so the main value is unsure. In smaller compounds of transition metals where it did so, CCSD(T) usually lay towards the others.", "ωB97M-V": 8.17, "PBE0-D3(BJ)": 8.53, "r²SCAN-D4": 8.86, "B2GP-PLYP-D3(BJ)": 8.96}, {"member": "e⁻ + Ru(CO)4(NCMe) → Ru(CO)4⁺ + MeCN + 2 e⁻ (L = NCMe, acetonitrile)", "note": "ωB97M-V lies 0.39 eV outside the other functionals' range for this value, so the main value is unsure. In smaller compounds of transition metals where it did so, CCSD(T) usually lay towards the others.", "ωB97M-V": 7.97, "PBE0-D3(BJ)": 8.36, "r²SCAN-D4": 8.66, "B2GP-PLYP-D3(BJ)": 8.72}, {"member": "e⁻ + Ru(CO)4(OH2) → Ru(CO)4⁺ + H2O + 2 e⁻ (L = OH2, aqua)", "ωB97M-V": 7.46, "PBE0-D3(BJ)": 7.75, "r²SCAN-D4": 8.08, "B2GP-PLYP-D3(BJ)": 8.05}, {"member": "e⁻ + Ru(CO)4(thf) → Ru(CO)4⁺ + THF + 2 e⁻ (L = thf, tetrahydrofuran)", "ωB97M-V": 7.8, "PBE0-D3(BJ)": 8.07, "r²SCAN-D4": 8.42, "B2GP-PLYP-D3(BJ)": 8.5}, {"member": "e⁻ + Ru(CO)4(SMe2) → Ru(CO)4⁺ + Me2S + 2 e⁻ (L = SMe2, dimethyl sulfide)", "note": "ωB97M-V lies 0.41 eV outside the other functionals' range for this value, so the main value is unsure. In smaller compounds of transition metals where it did so, CCSD(T) usually lay towards the others.", "ωB97M-V": 8.2, "PBE0-D3(BJ)": 8.62, "r²SCAN-D4": 8.89, "B2GP-PLYP-D3(BJ)": 9.05}], "agreement": {"margin": 0.05, "all methods": {"on_each_member's_sign": {"agree": 16, "disagree": 0}, "on_each_pair's_order": {"agree": 104, "disagree": 1, "too_close_to_tell": 15}}, "PBE0-D3(BJ) against ωB97M-V": {"on_each_member's_sign": {"agree": 16, "disagree": 0}, "on_each_pair's_order": {"agree": 107, "disagree": 0, "too_close_to_tell": 13}, "mean_difference": 0.378, "mean_absolute_difference_as_percent_of_the_mean_size": 4.6, "mean_absolute_difference_in_changes_between_members_as_percent_of_their_mean_size": 17.7}, "r²SCAN-D4 against ωB97M-V": {"on_each_member's_sign": {"agree": 16, "disagree": 0}, "on_each_pair's_order": {"agree": 106, "disagree": 0, "too_close_to_tell": 14}, "mean_difference": 0.66, "mean_absolute_difference_as_percent_of_the_mean_size": 8.0, "mean_absolute_difference_in_changes_between_members_as_percent_of_their_mean_size": 15.2}, "B2GP-PLYP-D3(BJ) against ωB97M-V": {"on_each_member's_sign": {"agree": 16, "disagree": 0}, "on_each_pair's_order": {"agree": 106, "disagree": 0, "too_close_to_tell": 14}, "mean_difference": 0.758, "mean_absolute_difference_as_percent_of_the_mean_size": 9.2, "mean_absolute_difference_in_changes_between_members_as_percent_of_their_mean_size": 22.3}}}, {"quantity": "the threshold at 0 K of dissociative attachment, with the electron on what remains, in eV", "methods_and_checks": ["A threshold is the least energy that an electron has to bring for the parts at rest, with no barrier or resonance calculated, and a negative one means that the step gives out energy. Single points in PySCF, in a triple-zeta basis with diffuse functions (quadruple zeta for CCSD(T)), on ωB97X-D3(BJ) structures, with a shared spin–orbit shift and, unless the value is vertical, zero-point energy. A member may never have been made. Each ion has the lowest form that any start reached. Other isomers weren't searched for, and may lie lower. Thresholds of attachment aren't checked against measurements."], "members": [{"member": "e⁻ + Ru(C2H4)(CO)4 → Ru(CO)4⁻ + C2H4 (L = C2H4, ethylene)", "ωB97M-V": -0.45, "PBE0-D3(BJ)": -0.69, "r²SCAN-D4": -0.87, "B2GP-PLYP-D3(BJ)": -0.71}, {"member": "e⁻ + Ru(vtms)(CO)4 → Ru(CO)4⁻ + SiMe3(vinyl) (L = vtms, vinyltrimethylsilane)", "ωB97M-V": -0.39, "PBE0-D3(BJ)": -0.64, "r²SCAN-D4": -0.83, "B2GP-PLYP-D3(BJ)": -0.58}, {"member": "e⁻ + Ru(C2Me2)(CO)4 → Ru(CO)4⁻ + MeC≡CMe (L = C2Me2, 2-butyne)", "ωB97M-V": -0.6, "PBE0-D3(BJ)": -0.82, "r²SCAN-D4": -1.0, "B2GP-PLYP-D3(BJ)": -0.84}, {"member": "e⁻ + Ru(CO)5 → Ru(CO)4⁻ + CO (L = CO, carbonyl)", "ωB97M-V": -0.42, "PBE0-D3(BJ)": -0.49, "r²SCAN-D4": -0.63, "B2GP-PLYP-D3(BJ)": -0.54}, {"member": "e⁻ + Ru(CO)4(N2) → Ru(CO)4⁻ + N2 (L = N2, dinitrogen)", "ωB97M-V": -1.4, "PBE0-D3(BJ)": -1.56, "r²SCAN-D4": -1.69, "B2GP-PLYP-D3(BJ)": -1.6}, {"member": "e⁻ + Ru(CO)4(CNMe) → Ru(CO)4⁻ + CNMe (L = CNMe, methyl isocyanide)", "ωB97M-V": -0.14, "PBE0-D3(BJ)": -0.21, "r²SCAN-D4": -0.38, "B2GP-PLYP-D3(BJ)": -0.2}, {"member": "e⁻ + Ru(CO)4(PF3) → Ru(CO)4⁻ + PF3 (L = PF3, trifluorophosphine)", "ωB97M-V": -0.23, "PBE0-D3(BJ)": -0.42, "r²SCAN-D4": -0.62, "B2GP-PLYP-D3(BJ)": -0.38}, {"member": "e⁻ + Ru(CO)4(PH3) → Ru(CO)4⁻ + PH3 (L = PH3, phosphine)", "ωB97M-V": -0.5, "PBE0-D3(BJ)": -0.64, "r²SCAN-D4": -0.87, "B2GP-PLYP-D3(BJ)": -0.56}, {"member": "e⁻ + Ru(CO)4(PMe3) → Ru(CO)4⁻ + PMe3 (L = PMe3, trimethylphosphine)", "ωB97M-V": 0.18, "PBE0-D3(BJ)": 0.09, "r²SCAN-D4": -0.11, "B2GP-PLYP-D3(BJ)": 0.24}, {"member": "e⁻ + Ru(CO)4(NH3) → Ru(CO)4⁻ + NH3 (L = NH3, ammine)", "ωB97M-V": -0.81, "PBE0-D3(BJ)": -1.02, "r²SCAN-D4": -1.16, "B2GP-PLYP-D3(BJ)": -1.04}, {"member": "e⁻ + Ru(CO)4(NMe3) → Ru(CO)4⁻ + NMe3 (L = NMe3, trimethylamine)", "ωB97M-V": -0.65, "PBE0-D3(BJ)": -0.91, "r²SCAN-D4": -1.02, "B2GP-PLYP-D3(BJ)": -0.78}, {"member": "e⁻ + Ru(CO)4(py) → Ru(CO)4⁻ + pyridine (L = py, pyridine)", "ωB97M-V": -0.67, "PBE0-D3(BJ)": -0.87, "r²SCAN-D4": -0.98, "B2GP-PLYP-D3(BJ)": -0.79}, {"member": "e⁻ + Ru(CO)4(NCMe) → Ru(CO)4⁻ + MeCN (L = NCMe, acetonitrile)", "ωB97M-V": -0.87, "PBE0-D3(BJ)": -1.04, "r²SCAN-D4": -1.18, "B2GP-PLYP-D3(BJ)": -1.03}, {"member": "e⁻ + Ru(CO)4(OH2) → Ru(CO)4⁻ + H2O (L = OH2, aqua)", "ωB97M-V": -1.38, "PBE0-D3(BJ)": -1.65, "r²SCAN-D4": -1.75, "B2GP-PLYP-D3(BJ)": -1.7}, {"member": "e⁻ + Ru(CO)4(thf) → Ru(CO)4⁻ + THF (L = thf, tetrahydrofuran)", "ωB97M-V": -1.04, "PBE0-D3(BJ)": -1.33, "r²SCAN-D4": -1.42, "B2GP-PLYP-D3(BJ)": -1.26}, {"member": "e⁻ + Ru(CO)4(SMe2) → Ru(CO)4⁻ + Me2S (L = SMe2, dimethyl sulfide)", "ωB97M-V": -0.63, "PBE0-D3(BJ)": -0.78, "r²SCAN-D4": -0.95, "B2GP-PLYP-D3(BJ)": -0.7}], "agreement": {"margin": 0.05, "all methods": {"on_each_member's_sign": {"agree": 15, "disagree": 1}, "on_each_pair's_order": {"agree": 104, "disagree": 1, "too_close_to_tell": 15}}, "PBE0-D3(BJ) against ωB97M-V": {"on_each_member's_sign": {"agree": 16, "disagree": 0}, "on_each_pair's_order": {"agree": 107, "disagree": 0, "too_close_to_tell": 13}, "mean_difference": -0.186, "mean_absolute_difference_as_percent_of_the_mean_size": 28.8, "mean_absolute_difference_in_changes_between_members_as_percent_of_their_mean_size": 17.1}, "r²SCAN-D4 against ωB97M-V": {"on_each_member's_sign": {"agree": 15, "disagree": 1}, "on_each_pair's_order": {"agree": 106, "disagree": 0, "too_close_to_tell": 14}, "mean_difference": -0.341, "mean_absolute_difference_as_percent_of_the_mean_size": 52.7, "mean_absolute_difference_in_changes_between_members_as_percent_of_their_mean_size": 15.4}, "B2GP-PLYP-D3(BJ) against ωB97M-V": {"on_each_member's_sign": {"agree": 16, "disagree": 0}, "on_each_pair's_order": {"agree": 106, "disagree": 0, "too_close_to_tell": 14}, "mean_difference": -0.154, "mean_absolute_difference_as_percent_of_the_mean_size": 25.0, "mean_absolute_difference_in_changes_between_members_as_percent_of_their_mean_size": 22.7}}}, {"quantity": "the threshold at 0 K of dissociative attachment, with the electron on what is lost, in eV", "methods_and_checks": ["A threshold is the least energy that an electron has to bring for the parts at rest, with no barrier or resonance calculated, and a negative one means that the step gives out energy. Single points in PySCF, in a triple-zeta basis with diffuse functions (quadruple zeta for CCSD(T)), on ωB97X-D3(BJ) structures, with a shared spin–orbit shift and, unless the value is vertical, zero-point energy. A member may never have been made. Each ion has the lowest form that any start reached. Other isomers weren't searched for, and may lie lower. Thresholds of attachment aren't checked against measurements."], "members": [{"member": "e⁻ + Ru(CO)4(CNMe) → Ru(CO)4 + CNMe⁻ (as loosely held pieces) (L = CNMe, methyl isocyanide)", "note": "CNMe⁻ has 1 stretched or broken N–C bond (3.40 Å). Without the long bond, its pieces are CN (Hirshfeld charge -0.92) and CH3 (Hirshfeld charge -0.08). So this value isn't comparable with an intact ion's.", "ωB97M-V": 1.79, "PBE0-D3(BJ)": 2.03, "r²SCAN-D4": 1.84, "B2GP-PLYP-D3(BJ)": 1.93}, {"member": "e⁻ + Ru(CO)4(PF3) → Ru(CO)4 + PF3⁻ (L = PF3, trifluorophosphine)", "ωB97M-V": 1.83, "PBE0-D3(BJ)": 1.71, "r²SCAN-D4": 1.67, "B2GP-PLYP-D3(BJ)": 1.92}], "agreement": {"margin": 0.05, "all methods": {"on_each_member's_sign": {"agree": 2, "disagree": 0}, "on_each_pair's_order": {"agree": 0, "disagree": 0, "too_close_to_tell": 1}}, "PBE0-D3(BJ) against ωB97M-V": {"on_each_member's_sign": {"agree": 2, "disagree": 0}, "on_each_pair's_order": {"agree": 0, "disagree": 0, "too_close_to_tell": 1}, "mean_difference": 0.06, "mean_absolute_difference_as_percent_of_the_mean_size": 9.9, "mean_absolute_difference_in_changes_between_members_as_percent_of_their_mean_size": null}, "r²SCAN-D4 against ωB97M-V": {"on_each_member's_sign": {"agree": 2, "disagree": 0}, "on_each_pair's_order": {"agree": 0, "disagree": 0, "too_close_to_tell": 1}, "mean_difference": -0.055, "mean_absolute_difference_as_percent_of_the_mean_size": 5.8, "mean_absolute_difference_in_changes_between_members_as_percent_of_their_mean_size": null}, "B2GP-PLYP-D3(BJ) against ωB97M-V": {"on_each_member's_sign": {"agree": 2, "disagree": 0}, "on_each_pair's_order": {"agree": 0, "disagree": 0, "too_close_to_tell": 1}, "mean_difference": 0.115, "mean_absolute_difference_as_percent_of_the_mean_size": 6.4, "mean_absolute_difference_in_changes_between_members_as_percent_of_their_mean_size": null}}}]}